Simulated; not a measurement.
{"formula": "Y4FeGa", "space_group": "P-1", "property": "magnetic moments under pressure", "method": {"name": "r²SCAN, from cells of slightly less and more volume with the shape and atoms relaxed, at 0 K", "program": "dft", "known_error": "In our tests of r²SCAN on three strongly magnetic metals, the net moment's fall with pressure was within 12% of the measured one in two of them, but three times too small in YFe₂, and in 29 crystals whose d ln m/d ln V was 1 or more, another meta-GGA found no magnetic order in half, and typically differed by a factor of two in the rest."}, "notes": ["The remaining notes are on the crystal's structure and ground state.", "r²SCAN puts the magnetic metals Cr, Fe and Co too low in energy beside many of their compounds, so one that has been made can seem unstable, most of all where that element is among its competing phases.", "r²SCAN can give a metal moments that are too large, or that the real one lacks, and can choose the wrong order."], "values": {"log_moment_slope_with_log_volume": 0.78, "hydrostatic_bulk_modulus_GPa": 47.3}, "structure": {"cell": {"a": 6.083, "b": 7.472, "c": 7.879, "alpha": 112.68, "beta": 101.65, "gamma": 96.79}, "sites": [["Y", "2i", 0.0254, 0.2698, 0.4358], ["Y", "2i", 0.0962, 0.2239, 0.8594], ["Y", "2i", 0.4077, 0.6138, 0.2798], ["Y", "2i", 0.4382, 0.0754, 0.2088], ["Fe", "2i", 0.2974, 0.9987, 0.4965], ["Ga", "2i", 0.2387, 0.638, 0.8851]], "relaxed_in": "r²SCAN", "starting_structure": "a calculated one from the Alexandria database"}, "ground_state": {"method": "r²SCAN", "program": "dft", "energy_above_hull_meV_per_atom": 110, "magnetic_order": "antiferromagnetic"}, "notes_on_the_results": {"notes": ["With 2% less and more volume (steps of 0.02 in ln V), and the shape and atoms relaxed, in the same magnetic order, the pressure changes by +0.98 and −0.92 GPa, which is a bulk modulus of 47.3 GPa. Each 1% of volume changes a by 0.44%, b by 0.22% and c by 0.28%, and the angles too.", "The integral of the spin density's size, which is 0.84 μB per atom, changes by −1.66% when squeezed and by +1.48% when stretched, so d ln m/d ln V is 0.78.", "The remaining notes are on the crystal's structure and ground state.", "The crystal's relaxation began in space group C2/c with 12 atoms in the primitive cell, and didn't keep that symmetry."]}, "run_times": {"this_property": ["r²SCAN relaxation in a fixed cell, 11 runs (24 atoms, 144 k-points, spin-polarised): from 3.8 min (3 steps) to 19 min (6 steps) on 16 vCPUs, summing to 2.2 h."]}}